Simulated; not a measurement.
{"formula": "C6H6CuN5", "space_group": "Pmmn", "property": "electric field gradients and quadrupole couplings", "method": {"name": "r²SCAN+rVV10", "program": "dft", "known_error": "In our tests on 74 crystals, 83 quadrupole couplings of various elements lay typically 10% from the measured ones, and within 25% four times in five, though small ones can be far off."}, "notes": ["The gradients are for atoms at rest. Vzz is the tensor's principal value of largest size. A coupling is the size of eQVzz/h, for the isotope's tabulated quadrupole moment Q (Stone, IAEA, INDC(NDS)-0833, 2021). A site's number counts its element's sites in the structure's order.", "Our tests had no ²H, and no ¹⁴N in a molecule. Where water or a CH₃, NH₃ or NH₄ group turns, a measured coupling is an average, and can be far smaller.", "The remaining notes are on the crystal's structure and ground state.", "The gap in r²SCAN+rVV10 is typically 20 to 30% too narrow, by our tests."], "caution": "Some of these results are doubtful; see the notes after them.", "values": {"sites": {"Cu": {"Vzz_1e21_V_per_m2": 0.87, "asymmetry": 0.49, "Vzz_axis": "along b", "isotope": "63Cu", "quadrupole_coupling_size_MHz": 4.64, "highest_NQR_line_MHz": 2.41}, "C1": {"Vzz_1e21_V_per_m2": -3.87, "asymmetry": 0.0}, "C2": {"Vzz_1e21_V_per_m2": 2.22, "asymmetry": 0.1}, "C3": {"Vzz_1e21_V_per_m2": -2.48, "asymmetry": 0.17}, "N1": {"Vzz_1e21_V_per_m2": 8.11, "asymmetry": 0.4, "isotope": "14N", "quadrupole_coupling_size_MHz": 4.01, "highest_NQR_line_MHz": 3.4}, "N2": {"Vzz_1e21_V_per_m2": -5.37, "asymmetry": 0.1, "isotope": "14N", "quadrupole_coupling_size_MHz": 2.65, "highest_NQR_line_MHz": 2.06}, "N3": {"Vzz_1e21_V_per_m2": 2.42, "asymmetry": 0.94, "isotope": "14N", "quadrupole_coupling_size_MHz": 1.2, "highest_NQR_line_MHz": 1.18}, "H1": {"Vzz_1e21_V_per_m2": 2.68, "asymmetry": 0.04, "isotope": "2H", "quadrupole_coupling_size_MHz": 0.185, "highest_NQR_line_MHz": 0.141}, "H2": {"Vzz_1e21_V_per_m2": 2.72, "asymmetry": 0.05, "isotope": "2H", "quadrupole_coupling_size_MHz": 0.188, "highest_NQR_line_MHz": 0.144}}}, "structure": {"origin_choice": 2, "cell": {"a": 7.444, "b": 10.168, "c": 5.455}, "sites": [["Cu", "2a", 0.25, 0.25, 0.1265], ["C", "4e", 0.25, 0.0363, 0.526], ["C", "4e", 0.25, 0.5452, 0.7416], ["C", "4f", 0.5994, 0.25, 0.8174], ["N", "2b", 0.25, 0.75, 0.3016], ["N", "4e", 0.25, 0.1029, 0.3545], ["N", "4f", 0.041, 0.25, 0.913], ["H", "4e", 0.25, 0.0177, 0.9043], ["H", "8g", 0.1303, 0.6073, 0.7431]], "relaxed_in": "r²SCAN+rVV10", "starting_structure": "a measured one from the Crystallography Open Database"}, "ground_state": {"method": "r²SCAN+rVV10", "program": "dft", "energy_above_hull_meV_per_atom": 281, "magnetic_order": "none"}, "notes_on_the_results": {"notes": ["By Löwdin's projections, Cu's d orbitals hold 9.65 electrons, and dxy + dx²−y² − (dxz + dyz)/2 − dz² is −0.02, with z along the axis of Vzz. These counts move charge from anions to cations, so they compare only between sites with like neighbours, and to about 0.03 electron. A positive imbalance makes Vzz more positive, but uneven p orbitals, which aren't counted, often outweigh it.", "Where the asymmetry is near 1, Vzz's sign and axis say little.", "The remaining notes are on the crystal's structure and ground state.", "Its volume ends 6% smaller than in the measured structure from which it began. The calculation leaves out thermal and zero-point expansion."]}, "run_times": {"this_property": ["r²SCAN+rVV10 single point with electric field gradients (36 atoms, 96 k-points): 11 s on 16 vCPUs (AMD EPYC).", "r²SCAN+rVV10 single point (36 atoms, 96 k-points): 19 s on 16 vCPUs (AMD EPYC).", "Together these used 8.0 vCPU-minutes."]}}